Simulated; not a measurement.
{"formula": "Na2LiTiF6", "space_group": "P2_1/c", "property": "band gap", "method": {"name": "HSE06, without phonons or spin–orbit coupling", "program": "dft", "known_error": "In our tests on 44 magnetic insulators of 3d metals, HSE06 missed the measured gap, mostly an edge of absorption, by 0.7 eV on average, and was usually too wide."}, "notes": ["The least direct gap is taken within one spin.", "Excitations within a partly filled d shell can absorb light far below this gap.", "Coordinates of k are in the reciprocal axes of the conventional cell.", "The remaining notes are on the crystal's structure and ground state.", "r²SCAN+U can choose the wrong magnetic order, or give one to a crystal that really has none.", "A U can give moments to a compound with one d electron that really has none, as it does the metal SrVO₃, and VO₂, whose ions really pair."], "caution": "The crystal's structure or ground state is in some doubt; see the notes after the results.", "values": {"band_gap_eV": 3.34, "gap_type": "indirect, but nearly direct", "valence_top_at": "Γ", "conduction_bottom_at": "zone-boundary point k = (0.5, 0, 0)", "least_direct_gap_eV": 3.37, "least_direct_gap_at": "zone-boundary point k = (0.5, 0, 0)", "sizes_of_the_largest_moments_within_atomic_spheres_μB": {"Ti": 0.71}}, "structure": {"cell": {"a": 5.347, "b": 5.503, "c": 9.265, "beta": 123.58}, "sites": [["Na", "4e", 0.2263, 0.0604, 0.7434], ["Li", "2a", 0, 0, 0], ["Ti", "2d", 0.5, 0, 0.5], ["F", "4e", 0.1466, 0.2003, 0.4478], ["F", "4e", 0.2533, 0.7121, 0.4409], ["F", "4e", 0.3556, 0.0351, 0.2513]], "relaxed_in": "r²SCAN+U (U = 1.4 eV on Ti)", "starting_structure": "a calculated one from the Open Quantum Materials Database"}, "ground_state": {"method": "r²SCAN+U", "program": "dft", "energy_above_hull_meV_per_atom": 4, "band_gap_eV": 2.04, "magnetic_order": "ferromagnetic", "kind_of_order_is_decided_in_this_method": false}, "notes_on_the_results": {"notes": ["Both edges belong to the majority spin.", "The remaining notes are on the crystal's structure and ground state.", "The magnetic order is undecided, since the lowest states are too close to rank with confidence.", "The gap depends on the order: in r²SCAN+U and on the same k-points, another state, with opposed spins and no net moment, has a gap that is 0.05 eV wider."]}, "run_times": {"this_property": ["HSE06 single point with band energies (20 atoms, 36 k-points, bands at 6 k-points, spin-polarised): 2.1 min on 16 vCPUs (Intel Xeon)."]}}